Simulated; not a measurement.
{"material": "amorphous SiO₂/largely crystalline HfO₂ with an oxide layer of 50% Dy and 50% Ga", "family": "dipole layers between amorphous silica and largely crystalline hafnia", "design": {"dopant": "Ga", "codopant": "Dy", "share": 50}, "added_cations_1e14_per_cm2": {"Dy": 3.63, "Ga": 3.63}, "method": "Learned potentials made this structure. NEP89 quenched the two films, and PET-MAD relaxed them, and then, with every mass set to 25 u, melted the middle of the stack at 5000 K, held it at 3200 K for 4.5 ps, cooled it to 1400 K in 9 ps and then to 100 K, and relaxed it. r²SCAN in our DFT code at 500 eV (PAW, Γ point, dipole correction) then relaxed it for up to 12 steps, towards 0.12 eV/Å. Atoms tagged 0 stayed where the potentials put them, and those tagged 2 moved as one body. The undoped stacks' and crystalline oxides' values were calculated beforehand in our DFT code, with the same PAW files. A threshold shift is the vacuum step of a blank, which is the same stack with a layer of HfO₂, less this stack's. The learned potential is poor for open 4f shells, so it melted Y in place of Dy, and only the DFT relaxation tells the two apart. There Dy is trivalent, with its 4f electrons held in the core, so their levels are left out of the gap.", "check_against_measurements": "This method missed its check: for six elements, differences between mean shifts were 0.32 V off, where 0.25 was allowed and predicting no change gives 0.44. That supports a large change's direction, and not its size. The other quantities are unchecked. Measured with Dy alone, in other stacks: about −0.25 V from a 1 nm cap, of which an unknown share reached the interface (Van Elshocht et al., Journal of Vacuum Science and Technology B 27, 209, 2009). No measured shift was compared for Ga.", "limits": "There is no silicon channel, gate metal or fixed charge, and the layer was put at the interface by hand. The potentials have no explicit long-range electrostatics. PET-MAD's energies favour large dipoles more than r²SCAN's do, so it probably exaggerates differences between layers. The slab's free faces can set its gap. The melt's height is fixed by an assumed volume for each oxide, which the added thickness mostly repeats.", "note": "This is one small glass. Its step scatters from glass to glass by 0.6 to 1.2 V, depending on the layer, so only the mean of many is a prediction. A state's shares are as our DFT code divides it among the atoms, and another division would give other shares.", "caution": "Some of these results are doubtful; see the notes after them.", "zero_of_the_shifts": "The blank only adds HfO₂ to HfO₂, which should shift nothing, yet its vacuum step lies 0.26 ± 0.05 V from that of the stack with no layer, for an unknown cause. So the zero of these shifts is unsure by about that much, and those from the blank were mostly more negative than the measured ones. This layer's mean shift is negative from the blank and positive from the stack with no layer, so the calculation doesn't show which way it moves a threshold.", "threshold_shift_of_all_cells_V": {"mean": -0.204, "standard_error": 0.069, "cells": 127, "mean_from_the_stack_with_no_layer": 0.061}, "r2SCAN": {"vacuum_step_hafnia_less_silica_eV": -0.985, "slab_gap_eV": 4.196, "highest_filled_state_shares": {"Si": 0.0, "O": 0.95, "Hf": 0.05, "Ga": 0.0, "Dy": 0.0}, "lowest_empty_state_shares": {"Si": 0.09, "O": 0.56, "Hf": 0.03, "Ga": 0.28, "Dy": 0.05}, "threshold_shift_V": -0.263, "largest_force_left_eV_per_angstrom": 0.185, "dopants": {"Dy": {"effective_coordination_number": 4.72, "oxygen_bond_angstrom": 2.238, "share_of_its_oxygens_on_Si": 0.17, "share_of_its_oxygens_on_Hf": 0.83}, "Ga": {"effective_coordination_number": 4.13, "oxygen_bond_angstrom": 1.876, "share_of_its_oxygens_on_Si": 0.62, "share_of_its_oxygens_on_Hf": 0.44}}, "Si_O_Si_bridges": 39, "oxygens_on_one_Si": 18, "O_O_bonds": 0}, "structure_from_the_learned_potentials": {"cell_angstrom": [10.5, 10.5, 29.0], "elements": "Si O O O O O O Si O Si O O Si O Si Si O O O O O O O Si O Si Si Si O Si O O Si O Si O O O Si Si O O O O O O Si Si O O O O O O Si Si O O O O O Si Si O O O O Si O Si O Si Hf O O Hf O O Hf Hf Hf O O Hf O O Hf O O O O O O Hf Hf O O Hf O O O O O O O O Hf O O Hf O O Hf Hf O O Hf O O O O O O Hf O Hf O O O Hf O O O Hf Hf Hf Hf O O O O O Hf Hf O Ga O Ga O O O Dy O Dy Dy O O Dy Ga Ga O O O O", "tags": "11101010101011101001100101010110001111101001011000011100110100110100000121111222111222112121221211121112111222122122121122212111121221212121222211111111111111111111", "positions_angstrom": [[10.047, 7.77, 13.74], [4.853, 10.293, 12.748], [3.097, 1.645, 12.306], [4.388, 4.452, 6.209], [5.151, 7.734, 12.711], [7.135, 4.186, 6.142], [3.025, 3.919, 11.067], [8.097, 5.47, 6.517], [8.225, 2.974, 10.579], [2.338, 1.19, 5.953], [6.496, 1.109, 9.932], [5.652, 2.505, 7.586], [5.859, 6.314, 9.201], [7.304, 6.606, 9.876], [1.346, 3.74, 14.677], [0.326, 8.301, 8.578], [0.284, 7.952, 12.291], [5.387, 7.601, 8.186], [7.51, 8.94, 7.12], [6.923, 10.392, 15.107], [6.618, 5.589, 12.672], [2.685, 3.723, 7.921], [7.8, 0.941, 7.71], [2.548, 5.018, 12.134], [9.202, 10.196, 5.564], [6.953, 2.131, 11.115], [0.176, 9.542, 5.896], [5.199, 6.208, 12.162], [9.549, 5.746, 5.816], [3.819, 2.508, 11.145], [1.953, 6.262, 11.292], [5.148, 8.707, 5.925], [6.307, 1.23, 8.358], [0.181, 9.492, 7.51], [4.051, 8.888, 12.867], [8.925, 6.557, 13.787], [9.397, 7.816, 9.26], [4.944, 6.186, 10.547], [8.817, 6.284, 9.384], [5.132, 10.328, 6.181], [0.752, 7.405, 14.854], [1.743, 5.409, 5.981], [5.978, 4.854, 8.423], [3.927, 5.484, 12.888], [0.517, 6.892, 7.788], [3.447, 1.863, 9.683], [7.469, 5.847, 14.049], [0.481, 6.482, 6.214], [0.49, 7.967, 5.428], [2.345, 2.781, 5.496], [3.814, 0.568, 5.636], [7.457, 1.37, 12.487], [1.332, 8.473, 9.822], [1.673, 4.83, 15.786], [2.765, 4.144, 6.351], [6.256, 7.944, 6.856], [9.772, 5.321, 10.275], [6.299, 8.538, 17.023], [8.501, 5.274, 8.092], [5.437, 2.785, 11.403], [6.557, 0.323, 5.518], [7.849, 10.387, 6.449], [6.056, 10.079, 16.455], [2.854, 8.686, 11.805], [1.267, 0.123, 5.324], [0.808, 2.639, 9.447], [5.297, 0.058, 7.807], [2.272, 2.344, 8.666], [1.971, 1.234, 7.537], [5.749, 4.013, 7.032], [7.004, 6.656, 6.237], [1.572, 7.829, 11.308], [10.049, 2.337, 23.241], [4.97, 0.723, 19.826], [7.27, 4.072, 19.984], [2.969, 7.781, 18.456], [9.703, 0.425, 16.697], [3.651, 4.086, 23.668], [2.208, 7.585, 22.146], [4.799, 5.834, 23.234], [3.311, 4.163, 18.184], [8.537, 9.383, 18.675], [6.502, 6.713, 15.019], [10.047, 5.836, 23.25], [6.049, 5.835, 21.649], [6.091, 0.584, 23.615], [1.041, 2.112, 19.562], [1.924, 3.988, 19.98], [8.899, 7.588, 23.676], [4.479, 0.027, 16.399], [8.902, 0.593, 23.676], [2.332, 0.594, 20.015], [8.9, 4.085, 23.671], [4.798, 9.332, 23.24], [0.117, 8.944, 19.392], [0.798, 9.33, 21.664], [6.702, 0.429, 17.708], [1.85, 8.967, 15.793], [1.86, 5.783, 18.127], [0.842, 4.088, 23.614], [6.895, 7.589, 19.916], [4.449, 9.068, 18.882], [10.305, 0.465, 19.452], [3.326, 9.333, 21.852], [1.775, 7.803, 20.013], [9.413, 9.16, 14.179], [5.227, 6.643, 16.535], [8.578, 2.338, 21.852], [0.842, 0.587, 23.614], [7.464, 7.587, 22.143], [10.312, 3.118, 14.954], [3.65, 7.585, 23.667], [10.05, 9.336, 23.251], [6.081, 5.708, 19.571], [8.577, 9.339, 21.865], [3.323, 5.835, 21.851], [8.769, 1.097, 18.229], [0.805, 2.336, 21.659], [4.689, 4.102, 19.679], [7.454, 0.865, 20.021], [0.797, 5.84, 21.663], [3.329, 2.334, 21.858], [6.092, 4.092, 23.615], [5.97, 2.424, 19.577], [3.651, 0.583, 23.671], [6.38, 9.564, 19.441], [2.461, 2.602, 14.846], [3.328, 7.565, 16.411], [4.876, 2.441, 17.821], [7.465, 0.588, 22.148], [2.179, 9.672, 17.72], [8.576, 5.838, 21.861], [6.09, 7.581, 23.61], [3.286, 0.984, 14.13], [7.462, 4.088, 22.143], [3.609, 0.58, 18.347], [4.798, 2.335, 23.247], [9.635, 7.179, 19.458], [6.052, 2.341, 21.664], [9.912, 2.986, 18.806], [0.841, 7.587, 23.624], [6.052, 9.331, 21.657], [2.213, 4.085, 22.142], [2.214, 0.584, 22.144], [3.311, 9.175, 14.287], [9.041, 3.954, 16.116], [5.125, 1.895, 14.427], [9.846, 3.539, 9.981], [1.399, 0.174, 14.844], [0.462, 8.01, 17.317], [1.453, 4.41, 13.173], [8.406, 7.472, 17.609], [9.638, 5.487, 17.007], [5.93, 3.141, 15.989], [9.738, 0.694, 14.706], [4.512, 4.747, 16.508], [6.825, 5.904, 17.685], [0.093, 5.24, 19.463], [6.232, 0.646, 13.589], [0.815, 6.235, 16.528], [2.372, 2.326, 18.007], [7.94, 2.7, 16.919], [4.424, 6.381, 18.572], [7.676, 4.423, 14.853]]}, "structure_after_r2SCAN": {"cell_angstrom": [10.5, 10.5, 29.0], "elements": "Si O O O O O O Si O Si O O Si O Si Si O O O O O O O Si O Si Si Si O Si O O Si O Si O O O Si Si O O O O O O Si Si O O O O O O Si Si O O O O O Si Si O O O O Si O Si O Si Hf O O Hf O O Hf Hf Hf O O Hf O O Hf O O O O O O Hf Hf O O Hf O O O O O O O O Hf O O Hf O O Hf Hf O O Hf O O O O O O Hf O Hf O O O Hf O O O Hf Hf Hf Hf O O O O O Hf Hf O Ga O Ga O O O Dy O Dy Dy O O Dy Ga Ga O O O O", "tags": "11101010101011101001100101010110001111101001011000011100110100110100000121111222111222112121221211121112111222122122121122212111121221212121222211111111111111111111", "positions_angstrom": [[10.211, 8.195, 13.578], [5.199, 10.536, 12.489], [3.262, 1.948, 12.278], [4.388, 4.452, 6.209], [4.972, 7.963, 12.756], [7.135, 4.186, 6.142], [3.012, 4.18, 11.026], [8.097, 5.47, 6.517], [8.198, 3.167, 10.152], [2.338, 1.19, 5.953], [6.497, 1.188, 9.932], [5.652, 2.505, 7.586], [5.869, 6.331, 9.204], [7.33, 6.623, 9.841], [1.418, 4.186, 14.76], [0.326, 8.301, 8.578], [0.426, 8.435, 12.137], [5.387, 7.601, 8.186], [7.51, 8.94, 7.12], [7.114, 11.103, 14.862], [6.71, 5.973, 12.69], [2.685, 3.723, 7.921], [7.8, 0.941, 7.71], [2.65, 5.274, 12.163], [9.202, 10.196, 5.564], [6.996, 2.407, 10.893], [0.176, 9.542, 5.896], [5.237, 6.466, 12.19], [9.549, 5.746, 5.816], [3.875, 2.796, 11.061], [2.146, 6.617, 11.426], [5.148, 8.707, 5.925], [6.307, 1.23, 8.358], [0.181, 9.492, 7.51], [4.138, 9.348, 12.68], [9.082, 7.019, 13.55], [9.411, 7.857, 9.275], [4.991, 6.346, 10.576], [8.842, 6.318, 9.367], [5.132, 10.328, 6.181], [0.952, 7.774, 14.619], [1.743, 5.409, 5.981], [5.978, 4.854, 8.423], [4.079, 5.566, 12.911], [0.517, 6.892, 7.788], [3.468, 1.995, 9.69], [7.654, 6.347, 13.988], [0.481, 6.482, 6.214], [0.49, 7.967, 5.428], [2.345, 2.781, 5.496], [3.814, 0.568, 5.636], [7.621, 1.852, 12.301], [1.434, 8.553, 9.689], [1.809, 5.299, 15.865], [2.765, 4.144, 6.351], [6.256, 7.944, 6.856], [9.864, 5.403, 10.23], [6.358, 9.282, 16.688], [8.501, 5.274, 8.092], [5.502, 3.102, 11.166], [6.557, 0.323, 5.518], [7.849, 10.387, 6.449], [6.144, 10.81, 16.142], [2.999, 9.135, 11.549], [1.267, 0.123, 5.324], [0.81, 2.643, 9.421], [5.297, 0.058, 7.807], [2.272, 2.344, 8.666], [1.971, 1.234, 7.537], [5.749, 4.013, 7.032], [7.004, 6.656, 6.237], [1.75, 8.165, 11.23], [10.102, 3.217, 22.904], [5.018, 1.641, 19.501], [7.343, 4.947, 19.689], [3.048, 8.642, 18.118], [9.562, 1.211, 16.331], [3.704, 4.966, 23.331], [2.262, 8.464, 21.809], [4.853, 6.714, 22.897], [3.314, 4.944, 17.752], [8.576, 10.205, 18.382], [6.781, 7.389, 14.854], [10.1, 6.716, 22.913], [6.102, 6.715, 21.312], [6.144, 1.464, 23.279], [1.056, 2.969, 19.201], [1.958, 4.823, 19.636], [8.953, 8.467, 23.34], [4.574, 0.766, 15.969], [8.956, 1.473, 23.339], [2.348, 1.459, 19.664], [8.954, 4.965, 23.335], [4.851, 10.211, 22.903], [0.146, 9.806, 19.17], [0.852, 10.209, 21.328], [6.685, 1.16, 17.417], [1.759, 9.611, 15.497], [1.971, 6.682, 17.876], [0.895, 4.968, 23.278], [6.939, 8.452, 19.622], [4.5, 9.964, 18.565], [10.31, 1.338, 19.166], [3.38, 10.213, 21.515], [1.828, 8.668, 19.68], [9.691, 9.586, 14.184], [5.33, 7.426, 16.242], [8.632, 3.217, 21.516], [0.896, 1.466, 23.278], [7.518, 8.466, 21.806], [10.375, 3.678, 15.052], [3.704, 8.464, 23.33], [10.103, 10.215, 22.915], [6.138, 6.559, 19.25], [8.631, 10.218, 21.528], [3.376, 6.714, 21.514], [8.741, 1.804, 17.944], [0.859, 3.215, 21.322], [4.778, 4.938, 19.207], [7.493, 1.695, 19.705], [0.85, 6.719, 21.326], [3.383, 3.213, 21.521], [6.145, 4.971, 23.278], [6.088, 3.302, 19.122], [3.705, 1.462, 23.334], [6.398, 10.393, 19.174], [2.612, 3.118, 14.907], [3.375, 8.318, 16.105], [4.843, 3.189, 17.43], [7.518, 1.467, 21.811], [2.261, 10.473, 17.315], [8.63, 6.717, 21.525], [6.144, 8.461, 23.274], [3.416, 1.517, 14.165], [7.515, 4.967, 21.806], [3.662, 1.429, 18.044], [4.851, 3.214, 22.91], [9.66, 8.077, 19.231], [6.105, 3.221, 21.327], [10.034, 3.84, 18.168], [0.894, 8.466, 23.287], [6.105, 10.21, 21.321], [2.266, 4.964, 21.805], [2.268, 1.463, 21.807], [3.295, 9.817, 13.997], [9.184, 4.517, 16.401], [5.265, 2.527, 14.093], [9.898, 3.656, 9.812], [1.381, 0.829, 14.584], [0.448, 8.783, 17.004], [1.525, 4.77, 13.22], [8.507, 8.299, 17.274], [9.733, 6.276, 16.88], [5.96, 3.881, 15.649], [9.718, 1.255, 14.342], [4.621, 5.541, 16.184], [6.934, 6.738, 17.422], [0.213, 6.206, 19.182], [6.289, 1.195, 13.336], [0.917, 6.875, 16.285], [2.383, 3.126, 17.692], [7.677, 3.524, 17.129], [4.538, 7.298, 18.239], [7.868, 4.994, 14.891]]}, "notes_on_the_results": {"known_limit": "Where our DFT code holds a lanthanide's 4f shell in the core, it uses pslibrary's PAW files with an added f projector. That projector was set by agreement with VASP, so a repeat in VASP isn't wholly independent. "}, "run_times": ["melt and quench of 2 cells with the learned potential PET-MAD, 64 runs (164 atoms): 2,379 to 7,115 s each on 4 vCPUs (AMD EPYC, Intel Xeon).", "r²SCAN relaxation in our DFT code, 128 runs (164 atoms): 133 to 1,207 s each on 16 vCPUs (AMD EPYC, Intel Xeon).", "HSE06 single point in our DFT code, 4 runs (164 atoms): 446 to 975 s each on 16 vCPUs (AMD EPYC, Intel Xeon)."]}